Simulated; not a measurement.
{"formula": "MgCu", "space_group": "R-3m", "property": "plasma frequency and Fermi velocity", "method": {"name": "r²SCAN", "program": "The DFT code and BoltzTraP2 26.3.1", "known_error": "In our tests on 28 metals, its plasma frequencies missed the measured ones by 13% in the median and were mostly too high, most of all in the magnets Fe and FeSn, at 1.7 and 2.6 times the measured."}, "notes": ["BoltzTraP2 interpolated the bands from 580 irreducible k-points. The sums over the Fermi surface are at 300 K, without spin–orbit coupling. The plasma frequency is Drude's, unscreened. All electrons are taken to have one mean free path λ, which isn't calculated. Correlations that make electrons heavier are left out."], "structure": {"cell": {"a": 5.07, "c": 12.636}, "sites": [["Mg", "3a", 0, 0, 0], ["Mg", "6c", 0, 0, 0.3822], ["Cu", "9d", 0.5, 0, 0.5]], "relaxed_in": "r²SCAN", "starting_structure": "a calculated one from the Alexandria database"}, "values": {"plasma_frequency_eV": 7.62, "rms_fermi_velocity_1e5_m_per_s": 9.06, "resistivity_times_mean_free_path_1e-16_ohm_m2": 8.36, "lowest_plasma_frequency_eV": 7.48, "highest_plasma_frequency_eV": 7.68, "resistivity_times_mean_free_path_along_best_axis_1e-16_ohm_m2": 8.26, "resistivity_times_mean_free_path_along_worst_axis_1e-16_ohm_m2": 8.56}, "ground_state": {"method": "r²SCAN", "program": "dft", "energy_above_hull_meV_per_atom": 48, "magnetic_order": "none"}, "notes_on_the_results": {"notes": ["The plasma frequency is 7.68 eV in the ab plane and 7.48 along c, with a root mean square of 7.62. On their own k-mesh, these sums have 0.42 states per eV and atom at the Fermi level.", "The resistivity times λ is 8.26 × 10⁻¹⁶ Ω m² in the ab plane and 8.56 along c, with a harmonic mean of 8.36."]}, "run_times": {"this_property": ["r²SCAN single point with band energies, 4 runs (6 atoms, 8×8×8 k-mesh): from 13 s (bands at 85 k-points) to 42 s (bands at 320 k-points) on 4 vCPUs (Intel Xeon), summing to 1.7 min.", "r²SCAN single point with band energies (6 atoms, 8×8×8 k-mesh, bands at 580 k-points): 9 s on 16 vCPUs (AMD EPYC).", "BoltzTraP2, band interpolation and Boltzmann transport, 3 runs (6 atoms, 5 bands): from 11 s (85 irreducible k-points) to 13 s (580 irreducible k-points) on 4 vCPUs (Intel Xeon), summing to 37 s.", "Together these used 12 vCPU-minutes."]}}